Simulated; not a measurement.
{"formula": "HfNiGa", "space_group": "P-62m", "property": "Raman spectrum", "method": {"name": "harmonic modes at Γ, from force constants by perturbation theory in r²SCAN", "program": "The DFT code, with our own scripts for the modes and their symmetries", "known_error": "In our tests on 8 metals, half of 23 measured Raman lines were met within 2.1%, but three were 13 to 15% off."}, "notes": ["The lines' areas aren't calculated.", "The k-points can move a metal's low modes far: in our tests a denser mesh raised one by half in one metal, and made a large imaginary one real in another.", "The values leave out spin–orbit coupling."], "caution": "Some of these results are doubtful; see the notes after them.", "structure": {"cell": {"a": 6.822, "c": 3.386}, "sites": [["Hf", "3f", 0.4018, 0, 0], ["Ni", "1a", 0, 0, 0], ["Ni", "2d", "1/3", "2/3", 0.5], ["Ga", "3g", 0.7396, 0, 0.5]], "relaxed_in": "r²SCAN", "starting_structure": "a calculated one from the Materials Project"}, "values": {"lines_allowed_by_symmetry": 10, "strongest_line_cm-1": null, "strongest_line_percent_of_area": null, "strongest_line_efficiency_1e-9_per_cm_per_sr": null, "total_efficiency_1e-9_per_cm_per_sr": null, "lines": [{"frequency_cm-1": 101, "symmetry": "A1′", "kinetic_energy_and_motion": "Hf 86%"}, {"frequency_cm-1": 108, "symmetry": "E″", "kinetic_energy_and_motion": "Hf 98%"}, {"frequency_cm-1": 116, "symmetry": "E′", "kinetic_energy_and_motion": "Hf 88%"}, {"frequency_cm-1": 153, "symmetry": "E′", "kinetic_energy_and_motion": "Ga 49%, Ni 37%"}, {"frequency_cm-1": 171, "symmetry": "E′", "kinetic_energy_and_motion": "Ni 37%, Hf 37%, Ga 26%"}, {"frequency_cm-1": 171, "symmetry": "E″", "kinetic_energy_and_motion": "Ga 98%"}, {"frequency_cm-1": 205, "symmetry": "E′", "kinetic_energy_and_motion": "Ni 77%, Ga 20%"}, {"frequency_cm-1": 213, "symmetry": "A1′", "kinetic_energy_and_motion": "Ga 86%"}, {"frequency_cm-1": 227, "symmetry": "E′", "kinetic_energy_and_motion": "Ni 71%, Ga 29%"}, {"frequency_cm-1": 242, "symmetry": "E′", "kinetic_energy_and_motion": "Ni 56%, Ga 43%"}], "optical_modes_by_where_symmetry_allows_them": {"Raman": "2A1′ + 2E″", "infrared": "3A2″", "Raman and infrared": "6E′", "neither Raman nor infrared": "A1″ + 2A2′"}}, "ground_state": {"method": "r²SCAN", "program": "dft", "energy_above_hull_meV_per_atom": 0, "magnetic_order": "none"}, "notes_on_the_results": {"notes": ["In r²SCAN the crystal has no gap, so any laser would be in resonance.", "Its harmonic spectrum, by frozen waves, has a mode of 52i cm⁻¹ at A, so the crystal may distort at 0 K, and all of this is for the undistorted structure."]}, "run_times": {"this_property": ["r²SCAN DFPT Γ-point phonons with their ground state (9 atoms, 960 k-points): 37 min on 16 vCPUs (AMD EPYC)."]}}